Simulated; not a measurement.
{"formula": "BaSr2MnSe4", "space_group": "Cmcm", "property": "lattice thermal conductivity", "of": {"temperature_K": 300}, "method": {"name": "harmonic phonons by finite displacements in r²SCAN+rVV10", "program": "Our DFT code for the forces and phonopy 4.13 for the interpolation, with our own scripts for the force constants and sums", "known_error": "In our tests of r²SCAN, 11 of 136 crystals with a measured structure had an imaginary mode, and in 7 crystals whose lowest mode was at 20i to 73i cm⁻¹, VASP's lay within 9 cm⁻¹ of it."}, "notes": ["Its magnetic state has less symmetry than its space group, as has any distortion that comes with it, which can split modes, and where it makes two kinds of one named point, the softer is listed.", "The remaining notes are on the crystal's structure and ground state.", "Without a U, the gap in r²SCAN+rVV10 of a compound with moments on an open d shell can be several times too narrow.", "r²SCAN+rVV10 can choose the wrong magnetic order, or give one to a crystal that really has none."], "caution": "Some of these results are doubtful; see the notes after them.", "values": {"conductivity_W_per_m_K": null}, "structure": {"cell": {"a": 4.357, "b": 14.578, "c": 15.095}, "sites": [["Ba", "4c", 0, 0.1129, 0.25], ["Sr", "8f", 0, 0.3686, 0.0522], ["Mn", "4c", 0, 0.8424, 0.25], ["Se", "4a", 0, 0, 0], ["Se", "4c", 0, 0.4371, 0.25], ["Se", "8f", 0, 0.2688, 0.6249]], "relaxed_in": "r²SCAN+rVV10", "starting_structure": "a calculated one from the Alexandria database"}, "ground_state": {"method": "r²SCAN+rVV10", "program": "our DFT code", "energy_above_hull_meV_per_atom": 39, "magnetic_order": "antiferromagnetic"}, "notes_on_the_results": {"notes": ["No conductivity was calculated, since the Boltzmann equation needs every phonon to be real.", "There are imaginary modes at 8 of the 8 wavevectors that were calculated. The lowest calculated mode is 37i cm⁻¹ at Γ. It has 65% of its kinetic energy on Se and 30% on Ba. Se moves furthest. So the crystal would distort at 0 K, unless zero-point motion prevents it. Heat can make such a structure stable, which harmonic phonons can't show."]}, "run_times": {"this_property": ["Our DFT code, r²SCAN+rVV10 single point, 124 runs (spin-polarised): from 40 s (32 atoms, 32 k-points) to 2.4 min (64 atoms, 16 k-points) on 16 vCPUs, summing to 3.1 h.", "Our DFT code, PBEsol+U single point (32 atoms, 12 k-points, spin-polarised): 40 s on 4 vCPUs (AMD EPYC).", "Our DFT code, PBEsol+U single point (32 atoms, 48 k-points, spin-polarised): 26 s on 16 vCPUs (AMD EPYC).", "Our DFT code, PBEsol+U relaxation (32 atoms, 12 k-points, spin-polarised, 5 steps): 24 s on 16 vCPUs (AMD EPYC).", "Our DFT code, PBEsol+U single point with band energies, 3 runs (32 atoms, 48 k-points, spin-polarised): from 59 s (bands at 20 k-points) to 83 s (bands at 49 k-points) on 16 vCPUs (AMD EPYC), summing to 3.4 min.", "Our DFT code, PBEsol+U DFPT permittivity and Born charges with their ground state (32 atoms, 20 k-points, further k-points of its own for the field's response, spin-polarised): 4.3 min on 16 vCPUs (AMD EPYC).", "phonopy, phonon spectrum and thermal properties from given force constants (16 atoms): 4 s on 4 vCPUs (AMD EPYC).", "phonopy, phonon density of states from given force constants (16 atoms): 2 s on 4 vCPUs (AMD EPYC).", "Together these used 52 vCPU-hours."]}}